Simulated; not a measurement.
{"formula": "PaPdCu4", "space_group": "F-43m", "property": "orbital make-up of the electronic states", "method": {"name": "r²SCAN, with Löwdin's projections of the states", "program": "our DFT code", "known_error": "In our tests on 61 crystals, our DFT code and VASP agreed within 0.05 eV on a centre and 1 point on a share nine times in ten, but another choice of orbitals often changes a share by 10 to 60% of itself, and typically moves a centre by 0.1 eV, or by 0.3 for an early metal's d and 0.7 for a metal's p."}, "notes": ["Our DFT code projects the states on free atoms' orbitals, made orthogonal by Löwdin's method, and our own script averages over energy, so counts and shares are approximate.", "A shell's centre is the mean energy of the middle 80% of its filled states, over all its element's atoms, and its marks are the means around their 10% and 90% points. Its count includes its share of the bonds, so a formally empty shell has one too.", "Energies are from the Fermi level, and states are counted down to −12 eV, or −17 for Pa 6d. A shell may have gaps between its marks, so its centre is a mean and needn't be a level. Weight in a distant band can pull a mark far out, and the centre too.", "In reality the 5f states of Pa are much changed by spin–orbit coupling and by correlation, which are left out, so their figures are only a rough guide.", "Densities of states are of both spins, and are converged to about 5%, except beside narrow peaks and in dips. Those at the Fermi level are averaged over about 0.1 eV, so beside a steep edge they take in its tail.", "The rest of the states lies in shells that aren't named, such as most elements' outer s, or in no orbital, as between the atoms. Most metals' empty p shells aren't projected on, so their neighbours' counts and shares take in part of that weight.", "The d shell of Pa is wide enough to take in part of the neighbours' states, so its weight in the filled states and at the Fermi level can be too high.", "The remaining notes are on the crystal's structure and ground state.", "Few compounds of Pa have been made, so a missing competing phase is likelier than usual.", "DFT can miss strong correlation in the 5f bands of protactinium, so the real states at the Fermi level may be quite different."], "values": {"filled_shells": {"Pa 6d": {"electrons_per_atom": 3.8, "centre_eV": -3.14, "lower_mark_eV": -5.9, "upper_mark_eV": -0.4}, "Pa 5f": {"electrons_per_atom": 1.6, "centre_eV": -1.73, "lower_mark_eV": -4.3, "upper_mark_eV": -0.1}, "Pd 4d": {"electrons_per_atom": 9.2, "centre_eV": -3.24, "lower_mark_eV": -4.9, "upper_mark_eV": -2.0}, "Cu 3d": {"electrons_per_atom": 9.7, "centre_eV": -3.42, "lower_mark_eV": -4.7, "upper_mark_eV": -2.2}}, "states_at_the_fermi_level_per_eV_per_atom": 0.63, "mean_states_per_eV_per_atom_in_ranges_from_the_fermi_level": {"−1.5 to 0 eV": 0.46, "−0.3 to 0 eV": 0.53, "0 to 0.3 eV": 0.54, "0 to 1.5 eV": 1.53}, "shares_at_the_fermi_level_percent": {"Pa 5f": 42, "Pa 6d": 16, "Cu 3d": 13, "Pd 4d": 3, "the rest": 25}, "states_at_the_fermi_level_per_eV_per_atom_of_its_element": {"Pa 6d": 0.63, "Pa 5f": 1.61, "Pd 4d": 0.12, "Cu 3d": 0.12}}, "structure": {"cell": {"a": 7.02}, "sites": [["Pa", "4a", 0, 0, 0], ["Pd", "4c", 0.25, 0.25, 0.25], ["Cu", "16e", 0.6238, 0.6238, 0.6238]], "relaxed_in": "r²SCAN", "starting_structure": "a calculated one from the Open Quantum Materials Database"}, "ground_state": {"method": "r²SCAN", "program": "our DFT code", "energy_above_hull_meV_per_atom": 0, "magnetic_order": "none"}, "notes_on_the_results": {"notes": ["Within 1.5 eV of the Fermi level the density of states, per eV and atom and averaged over about 0.1 eV, is highest (5.65) at +0.95 eV. It stays above half of that from +0.73 to +1.08 eV. Unaveraged, it is under 0.002, as in a gap or a very light band, from about +0.33 to +0.63 eV."]}, "run_times": {"this_property": ["Our DFT code, r²SCAN single point with density of states (6 atoms, 9×9×9 k-mesh, 16×16×16 k-mesh for the density of states): 32 s on 4 vCPUs (Intel Xeon)."]}}